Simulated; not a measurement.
{"formula": "CoPtO4", "space_group": "P2_1/c", "property": "band gap", "method": {"name": "HSE06, without phonons or spin–orbit coupling", "program": "dft", "known_error": "In our tests HSE06 and r²SCAN disagreed on which magnets are half-metals, as on Co₂MnSi and Co₂FeSi, and we have no test of one spin's gap against measurement."}, "notes": ["HSE06 exaggerates a metal's splitting of the spins, and can make a half-metal of one that really has no such gap, or no moments.", "The calculation keeps the crystal's symmetry, so it could miss a gap that needs orbitals or charges to order, or atoms to pair.", "Spin–orbit coupling, which is left out, can open a gap in a partly filled 4d or 5d shell.", "The remaining notes are on the crystal's structure and ground state.", "r²SCAN+U can choose the wrong magnetic order, or give one to a crystal that really has none."], "caution": "The crystal's structure or ground state is in some doubt; see the notes after the results.", "values": {"band_gap_eV": 0.0, "gap_of_one_spin_eV": 2.14, "sizes_of_the_largest_moments_within_atomic_spheres_μB": {"Pt": 0.27, "O": 0.18}}, "structure": {"cell": {"a": 5.396, "b": 4.345, "c": 5.415, "beta": 112.54}, "sites": [["Co", "2a", 0, 0, 0], ["Pt", "2d", 0.5, 0, 0.5], ["O", "4e", 0.1568, 0.222, 0.3274], ["O", "4e", 0.3259, 0.7133, 0.6569]], "relaxed_in": "r²SCAN+U (U = 2.3 eV on Co)", "starting_structure": "a calculated one from the Alexandria database"}, "ground_state": {"method": "r²SCAN+U", "program": "dft", "energy_above_hull_meV_per_atom": 42, "band_gap_eV": 0.0, "band_gap_with_spin_orbit_eV": 0.0, "magnetic_order": "ferromagnetic"}, "notes_on_the_results": {"notes": ["The bands touch, cross or nearly do, so any gap is under 0.05 eV.", "The band edges aren't followed once the gap has closed, so how far the bands overlap or have crossed is unknown.", "It is a half-metal in HSE06: the majority spin has a gap of 2.14 eV, with the Fermi level about 0.7 eV above the gap's lower edge.", "In r²SCAN+U it is a half-metal too.", "The remaining notes are on the crystal's structure and ground state.", "Another structure of this formula, one from Alexandria in space group Fdd2, lies 8 meV per atom below the crystal.", "The crystal comes out as a metal with its U, which suits insulators: a U favours moments, and an order of charges or orbitals that would open a gap can be missed."]}, "run_times": {"this_property": ["HSE06 single point with band energies (12 atoms, 126 k-points, bands at 15 k-points, spin-polarised): 97 s on 16 vCPUs (AMD EPYC).", "PBEsol+U single point (12 atoms, 24 k-points, spin-polarised): 7 s on 4 vCPUs (AMD EPYC).", "HSE06 single point (12 atoms, 126 k-points, spin-polarised): 78 s on 16 vCPUs (AMD EPYC).", "Together these used 47 vCPU-minutes."]}}